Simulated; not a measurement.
{"formula": "Ga2GeO5", "space_group": "Cmcm", "property": "point defect", "of": {"defect": "interstitial Ga"}, "method": {"name": "HSE06 supercell at one k-point, with the atoms held where r²SCAN left them after a search in PBEsol, and corrected for its size", "program": "VASP 6.6.1, with our DFT code for the band gap and the permittivities, and pydefect 0.10.1 for the correction"}, "notes": ["Charges from +3 to +1 were calculated, in a supercell of 80 atoms whose images lie 9.6 Å apart. There, at one mean-value k-point, away from Γ, VASP relaxed eight defect structures with PBEsol, and then, with r²SCAN, the best at each charge that the defect held. A relaxation stops, often at its first step in the second functional, once it is predicted to gain under 4 meV more in the first or 8 meV in the second, and that gain is counted. One that runs out of steps may have up to 50 meV left. The size correction (after Kumagai and Oba) uses a static permittivity of 10 to 36 by axis.", "Only its likeliest places were calculated, so a lower one may have been missed. Only the nearest neighbours are listed, so longer bonds may be left out.", "The remaining notes are on the crystal's structure and ground state.", "The gap in r²SCAN is typically 20 to 30% too narrow, by our tests."], "caution": "Some of these results are doubtful; see the notes after them.", "structure": {"cell": {"a": 3.65, "b": 9.767, "c": 9.594}, "sites": [["Ga", "8f", 0, 0.133, 0.0678], ["Ge", "4c", 0, 0.8149, 0.25], ["O", "4c", 0, 0.2566, 0.25], ["O", "8f", 0, 0.0549, 0.6157], ["O", "8f", 0, 0.3112, 0.589]], "relaxed_in": "r²SCAN", "starting_structure": "a calculated one from the Alexandria database"}, "values": {"host_band_gap_eV": 4.55, "stable_charges": null, "transition_levels": [{"charges": "+3/+1", "above_valence_band_eV": null, "below_conduction_band_eV": null}, {"charges": "+1/0", "above_valence_band_eV": null, "below_conduction_band_eV": null}]}, "ground_state": {"method": "r²SCAN", "program": "our DFT code", "energy_above_hull_meV_per_atom": 56, "magnetic_order": "none"}, "notes_on_the_results": {"notes": ["VASP then ran HSE06 on four of the defect's structures and on the perfect cell, with the atoms held. Those are the states that were stable in r²SCAN or might become so, and the hybrid hasn't tested any other charge. The valence-band top is the perfect cell's highest level, moved by r²SCAN's step from its k-point to the true top, and the gap of 4.5 eV is HSE06's by our DFT code.", "The study in r²SCAN has these doubts. No charge more negative than +1 was calculated. The defect may rearrange again to take more carriers, so which of those are stable isn't known. The hybrid ran only on its structures, so a level beside a charge of 0 isn't settled here either.", "As the Fermi level rises through the gap, the defect's charge seems to go from +3 to +1, then 0. (+3/+1) isn't settled: at a charge of +2, the study in r²SCAN, with self-interaction taken out, traps its electron, and the hybrid binds it less than that study does, and by under 0.6 eV if at all, on a structure from that study. Whatever that state's energy, the charges +3 and +1 cross 4.07 eV above the valence-band top and 0.47 eV below the conduction-band bottom. The charge of +1 may not be stable at all, since the state at a charge of +2 may lie lower. (+1/0) is shallow: no supercell had that charge, and a hydrogen-like model with a calculated band mass of 0.28 free-electron masses binds it by roughly 0.016 eV. No negative state was found to be stable in the gap.", "Counting from the valence-band top, the study from r²SCAN's energies, in the same gap, has (+3/+1) at 4.02 eV; (+1/0) shallow, about 0.016 eV from the conduction-band bottom by a hydrogen-like model. Not all of that study's levels are settled.", "At a charge of +3, it has 6 O at 2.05 Å. At a charge of +1, it has 7 O at 2.36 to 2.51 Å and 2 Ge at 2.73 Å.", "No run was made at a charge of 0, so a deeper state there isn't ruled out. No run was made at a negative charge, since the search stops where PBEsol shows no level of the defect's own for more electrons, so such a state isn't ruled out.", "These further numbers aren't settled. A state at a charge of +2 isn't counted, since a carrier is bound less than in r²SCAN with its self-interaction taken out. If it is counted, then by HSE06's own states, at +3, +2 and +1, (+3/+2) lies 0.01 eV inside the conduction band.", "HSE06 often makes so wide a gap too narrow, by a few tenths of an eV or, in the widest, by over 2 eV, so levels may lie further from one edge or both than is given, and one just inside the true gap may be missed."], "on_the_method": {"known_error": "This sort of defect wasn't checked systematically, but donors' levels deeper than 0.1 eV were 0.3 eV from measured ones on average, and anion vacancies' 0.5 eV."}}, "run_times": {"this_property": ["Our DFT code, r²SCAN single point (16 atoms, 81 k-points): 7 s on 4 vCPUs (AMD EPYC).", "Our DFT code, HSE06 single point with band energies (16 atoms, 30 k-points, bands at 3 k-points): 43 s on 16 vCPUs (AMD EPYC).", "Our DFT code, r²SCAN single point with band energies (16 atoms, 108 k-points, bands at 4 k-points): 9 s on 4 vCPUs (AMD EPYC).", "Our DFT code, r²SCAN DFPT Γ-point phonons, permittivity and Born charges with their ground state (16 atoms, 81 k-points, further k-points of its own for the field's response): 37 s on 16 vCPUs (AMD EPYC).", "pydefect, finite-size charge corrections, 20 runs: 2 to 8 s each on 4 vCPUs (AMD EPYC), summing to 70 s.", "Its runs, timed or not, include those on the perfect crystal, and the semilocal search for the defect's structures."]}}